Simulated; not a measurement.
{"formula": "PdIBr", "space_group": "P2_1/c", "property": "Bader charges", "method": {"name": "r²SCAN+rVV10, with Bader's analysis of the density", "program": "our DFT code", "known_error": "In our tests on over 100 crystals, our DFT code's and VASP's mean charges of an element differed by 0.01 e in the median, and by about 0.3 e at most, in perchlorates, where our DFT code's match a calculation with all the electrons."}, "notes": ["A Bader charge is not an oxidation state: in a salt it's usually smaller, and in an alloy it also counts how the atoms share the space.", "Our own script averages the atoms' charges, and gives any maximum of the density on a bond between two like atoms of a non-metal or metalloid to those atoms.", "The values leave out spin–orbit coupling."], "caution": "The crystal's structure or ground state is in some doubt; see the notes after the results.", "structure": {"cell": {"a": 6.476, "b": 8.255, "c": 6.671, "beta": 104.69}, "sites": [["Pd", "4e", 0.248, 0.1311, 0.5001], ["I", "4e", 0.017, 0.5918, 0.7694], ["Br", "4e", 0.4672, 0.1647, 0.244]], "relaxed_in": "r²SCAN+rVV10", "starting_structure": "a calculated one, made by putting other elements into a structure from the Materials Project or the Crystallography Open Database and relaxing it with the learned potential PET-OMat"}, "values": {"mean_charges_e": {"Pd": 0.3, "I": 0.02, "Br": -0.32}, "mean_basin_volumes_Å3": {"Pd": 18.4, "I": 36.1, "Br": 31.7}}, "ground_state": {"method": "r²SCAN+rVV10", "program": "our DFT code", "energy_above_hull_meV_per_atom": 0, "magnetic_order": "none"}, "notes_on_the_results": {"notes": ["The remaining notes are on the crystal's structure and ground state.", "In our tests on compounds of Rh, Ir, Pd, Pt or Au with oxygen or a halogen, so narrow a gap in r²SCAN+rVV10 was typically 45 to 65% narrower than HSE06's, which may itself be too wide."]}, "run_times": {"this_property": ["Our DFT code, r²SCAN+rVV10 single point with Bader charges (12 atoms, 120 k-points): 27 s on 16 vCPUs (Intel Xeon)."]}}